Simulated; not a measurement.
{"formula": "Sc3HfGa4", "space_group": "Pmma", "property": "orbital make-up of the electronic states", "method": {"name": "r²SCAN, with Löwdin's projections of the states", "program": "our DFT code", "known_error": "In our tests on 61 crystals, our DFT code and VASP agreed within 0.05 eV on a centre and 1 point on a share nine times in ten, but another choice of orbitals often changes a share by 10 to 60% of itself, and typically moves a centre by 0.1 eV, or by 0.3 for an early metal's d and 0.7 for a metal's p."}, "notes": ["Our DFT code projects the states on free atoms' orbitals, made orthogonal by Löwdin's method, and our own script averages over energy, so counts and shares are approximate.", "A shell's centre is the mean energy of the middle 80% of its filled states, over all its element's atoms, and its marks are the means around their 10% and 90% points. Its count includes its share of the bonds, so a formally empty shell has one too.", "Energies are from the Fermi level, and states are counted down to −17 eV. A shell may have gaps between its marks, so its centre is a mean and needn't be a level. Weight in a distant band can pull a mark far out, and the centre too.", "Densities of states are of both spins, and are converged to about 5%, except beside narrow peaks and in dips. Those at the Fermi level are averaged over about 0.1 eV, so beside a steep edge they take in its tail.", "The rest of the states lies in shells that aren't named, such as most elements' outer s, or in no orbital, as between the atoms. Most metals' empty p shells aren't projected on, so their neighbours' counts and shares take in part of that weight.", "The d shell of Sc is wide enough to take in part of the neighbours' states, so its weight in the filled states and at the Fermi level can be too high.", "These states are calculated without spin–orbit coupling, which would split Hf 5d."], "caution": "The crystal's structure or ground state is in some doubt; see the notes after the results.", "values": {"filled_shells": {"Sc 3d": {"electrons_per_atom": 1.9, "centre_eV": -1.98, "lower_mark_eV": -5.8, "upper_mark_eV": -0.3}, "Hf 5d": {"electrons_per_atom": 3.2, "centre_eV": -2.23, "lower_mark_eV": -6.3, "upper_mark_eV": -0.4}, "Ga 4s": {"electrons_per_atom": 1.2, "centre_eV": -6.85, "lower_mark_eV": -8.9, "upper_mark_eV": -3.4}, "Ga 4p": {"electrons_per_atom": 2.3, "centre_eV": -2.94, "lower_mark_eV": -6.9, "upper_mark_eV": -1.0}}, "states_at_the_fermi_level_per_eV_per_atom": 0.5, "mean_states_per_eV_per_atom_in_ranges_from_the_fermi_level": {"−1.5 to 0 eV": 0.51, "−0.3 to 0 eV": 0.4, "0 to 0.3 eV": 0.75, "0 to 1.5 eV": 0.8}, "shares_at_the_fermi_level_percent": {"Sc 3d": 49, "Hf 5d": 22, "Ga 4p": 18, "Ga 4s": 5, "the rest": 6}, "states_at_the_fermi_level_per_eV_per_atom_of_its_element": {"Sc 3d": 0.65, "Hf 5d": 0.88, "Ga 4s": 0.046, "Ga 4p": 0.18}}, "structure": {"cell": {"a": 9.642, "b": 6.176, "c": 4.953}, "sites": [["Sc", "2a", 0, 0, 0], ["Sc", "2e", 0.25, 0, 0.4028], ["Sc", "2f", 0.25, 0.5, 0.3982], ["Hf", "2b", 0, 0.5, 0], ["Ga", "4h", 0, 0.2517, 0.5], ["Ga", "4k", 0.25, 0.2531, 0.8897]], "relaxed_in": "r²SCAN", "starting_structure": "a calculated one from the Alexandria database"}, "ground_state": {"method": "r²SCAN", "program": "our DFT code", "energy_above_hull_meV_per_atom": 113, "magnetic_order": "antiferromagnetic"}, "notes_on_the_results": {"notes": ["Within 1.5 eV of the Fermi level the density of states, per eV and atom and averaged over about 0.1 eV, is highest (1.05) at +0.35 eV. Within 1.5 eV of the Fermi level it is lowest (0.36) at −0.20 eV.", "The remaining notes are on the crystal's structure and ground state.", "DFT often gives a metal weak moments that the real one lacks, so this one's may not be real."]}, "run_times": {"this_property": ["Our DFT code, r²SCAN single point with density of states (32 atoms, 96 k-points, 539-point k-mesh for the density of states, spin-polarised): 14 min on 16 vCPUs (Intel Xeon)."]}}